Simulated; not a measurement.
{"formula": "VO2F", "space_group": "Cc", "property": "effective masses", "method": {"name": "r²SCAN without spin–orbit coupling or phonons, as the bare bands' conductivity masses, averaged over each edge's carriers at 300 K", "program": "The DFT code and BoltzTraP2 26.3.1", "known_error": "We have no test on bands as narrow as its holes', whose masses depend strongly on the functional, and whose real carriers often hop as small polarons, while in our tests the electrons' masses of 12 semiconductors were 8% off HSE06's."}, "notes": ["A carrier's mass is the harmonic mean over directions.", "The distance to the next band is the least at one k-point, among the states within 0.1 eV of the edge.", "Values are capped at 50 mₑ. A heavier mass is only rough, and the interpolation's noise can make it far too light.", "Coordinates of k are in the reciprocal axes of the conventional cell.", "The remaining notes are on the crystal's structure and ground state.", "In our tests on thirteen oxides of pentavalent V, the gap in r²SCAN was from 13% narrower than the measured one to 30% wider, and more often wider."], "caution": "The crystal's structure or ground state is in some doubt; see the notes after the results.", "structure": {"cell": {"a": 9.331, "b": 5.043, "c": 12.447, "beta": 90.13}, "sites": [["V", "4a", 0, 0.0081, 0], ["V", "4a", 0.1642, 0.4664, 0.1645], ["V", "4a", 0.3308, 0.0424, 0.8391], ["O", "4a", 0.0285, 0.4081, 0.2387], ["O", "4a", 0.1291, 0.2969, 0.0522], ["O", "4a", 0.2018, 0.0687, 0.4131], ["O", "4a", 0.2615, 0.2919, 0.7718], ["O", "4a", 0.3683, 0.4076, 0.5743], ["O", "4a", 0.437, 0.2289, 0.9377], ["F", "4a", 0.1006, 0.1976, 0.6091], ["F", "4a", 0.2961, 0.2125, 0.2195], ["F", "4a", 0.4641, 0.2763, 0.3829]], "relaxed_in": "r²SCAN", "starting_structure": "a calculated one from the Materials Project"}, "values": {"electron_mass_mₑ": 2.8, "electron_masses_by_direction_mₑ": {"along [101]": 1.2, "along b": 5.6, "at 17° from [10−1]": "over 50"}, "electron_density_of_states_mass_mₑ": 7.6, "effective_density_of_conduction_states_at_300_K_per_cm3": 5.2e+20, "conduction_bottom_at": "zone-boundary point k = (1, 0, 0)", "distance_to_the_next_conduction_band_eV": 0.09, "hole_mass_mₑ": 4.3, "hole_masses_by_direction_mₑ": {"at 17° from a": 2.2, "at 17° from the normal to the ab plane": 7.2, "along b": 9.7}, "hole_density_of_states_mass_mₑ": 4.8, "effective_density_of_valence_states_at_300_K_per_cm3": 2.7e+20, "valence_top_at": "Γ", "distance_to_the_next_valence_band_eV": 0.0}, "ground_state": {"method": "r²SCAN", "program": "dft", "energy_above_hull_meV_per_atom": 33, "magnetic_order": "none"}, "notes_on_the_results": {"notes": ["Electrons, whose edge lies at the zone-boundary point k = (1, 0, 0): 1.17 mₑ along [101], 5.56 along b and 58 at 17° from [10−1], with a harmonic mean of 2.84. Their density-of-states mass, with all bands and valleys, is 7.57 mₑ. At the edge's own wavevector, the next band lies 0.29 eV higher. Among the states within 0.1 eV of the edge, that vertical distance falls to about 0.09 eV.", "The remaining notes are on the crystal's structure and ground state.", "The crystal's relaxation moved far from the starting structure.", "Another structure of this formula, one from the Materials Project in space group Cc too but with its atoms arranged differently, lies 29 meV per atom below the crystal."]}, "run_times": {"this_property": ["r²SCAN single point with band energies, 6 runs (24 atoms, 30 k-points): from 15 s (bands at 57 k-points) to 98 s (bands at 320 k-points) on 16 vCPUs (Intel Xeon), summing to 6.0 min.", "r²SCAN single point with band energies (24 atoms, 30 k-points, bands at 1 k-point): 17 s on 4 vCPUs (Intel Xeon).", "BoltzTraP2, band interpolation and Boltzmann transport (24 atoms, 6 bands, 646 irreducible k-points): 38 s on 4 vCPUs (AMD EPYC).", "Together these used 1.7 vCPU-hours."]}}